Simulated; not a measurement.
{"formula": "YRuRhSi2", "space_group": "I-4m2", "property": "optical response and colour of a metal", "method": {"name": "r²SCAN", "program": "dft", "known_error": "In our tests on 21 metals, its reflectance near 633 nm missed the measured one by 4 percentage points in the median, but by 19 to 28 in copper, TiN and AuAl₂, and in an earlier test by 38 in VN."}, "notes": ["The spectrum is that of independent particles, without local fields or spin–orbit coupling. The free electrons' damping isn't calculated, but taken as 0.1 eV. The transitions between bands are smeared by 0.1 eV, and their lifetimes, which would smooth peaks and dips, are left out.", "A reflectance is a flat surface's at normal incidence, and the colour is that of its mirror reflection in daylight. They and ε are means over polarisations. The film is free-standing and has that mean ε, and the sunlight is AM1.5G. The sphere is far smaller than the wavelength, and a value for a range is a mean over photon energy. The dip is the lowest clear local minimum from 390 to 750 nm, and its place is only rough.", "The lowest plasmon is taken as the first energy at which ε₁ rises through zero with an ε₂ under 2, or under 5 if that zero is sharp. The strongest peak of energy loss can lie far higher. Over 8 eV ε₁ often grazes zero, so the plasmon can be many eV wide, and another zero could have counted. Its energy hasn't been tested against measurement."], "values": {"unscreened_plasma_energy_of_free_electrons_eV": 4.95, "least_unscreened_plasma_energy_over_polarisations_eV": 4.29, "polarisation_of_plasmon_and_onset": "along c", "lowest_plasmon_eV": 17.33, "interband_onset_eV": null, "reflectance_percent": {"450 nm": 40, "550 nm": 54, "633 nm": 50, "650 nm": 50}, "permittivity_at_633_nm": {"ε1": 2.8, "ε2": 18}, "dip_in_reflectance": {"wavelength_nm": 610, "reflectance_percent": 50}, "interband_ε2": {"0.5 eV": 15, "0.75 eV": 27, "1 eV": 23, "1.25 eV": 12, "1.5 eV": 15, "2 eV": 18, "3 eV": 10, "5 eV": 8.2}, "colour_CIELAB": {"L*": 77, "a*": -5, "b*": 11, "C*": 12}, "sunlight_absorbed_by_an_opaque_piece_percent": 46, "daylight_through_a_10_nm_film_percent": 28, "width_of_hyperbolic_range_eV": 0.0, "absorption_of_a_small_sphere_in_water_um2_per_um3": {"400 to 700 nm": 19, "700 to 1350 nm": 6.5}, "mean_interband_ε2_from_800_to_2500_nm": 19}, "structure": {"cell": {"a": 4.103, "c": 9.734}, "sites": [["Y", "2a", 0, 0, 0], ["Ru", "2c", 0, 0.5, 0.25], ["Rh", "2d", 0, 0.5, 0.75], ["Si", "4e", 0, 0, 0.3721]], "relaxed_in": "r²SCAN", "starting_structure": "a calculated one from the Open Quantum Materials Database"}, "ground_state": {"method": "r²SCAN", "program": "dft", "energy_above_hull_meV_per_atom": 0, "magnetic_order": "none"}, "notes_on_the_results": {"notes": ["The free electrons' plasma energy is 4.95 eV (4.3 across c and 6.1 along c). The plasmon is given for light polarised along c, where the crystal conducts best. That polarisation's ε₁ first rises through zero at 2.57 eV, but with an ε₂ of 6.4 that is too damped to count as a plasmon. The lowest zero that is sharp, or has little loss, is the plasmon at 17.33 eV.", "Up to 8 eV, the mean ε₂ of the transitions between bands has local peaks of 30 at 0.8 eV and 18 at 2.1 eV. For light polarised along c, the ε₂ of the transitions between bands is already over 1 at 0.3 eV, the lowest energy that is looked at, so no onset is given. A clear window, in which it stays under 1 just above the plasmon, is looked for only where the plasmon lies under 5 eV.", "At 633 nm, by axis, ε is 5.2 + 22i across c and −1.9 + 9.7i along c. Depending on the polarisation, it reflects 52% across c and 46% along c, a contrast of 6 points.", "The absorption of a small sphere of it in water has no strong, clear peak between 0.5 and 5 eV, but rises to 46 μm² per μm³ by 5 eV. The sphere's plasmon needs ε₁ near −3.5 and a small ε₂.", "From 1.07 eV to 2.19 eV, ε₁ is negative for one polarisation and positive for another, and that is the widest of several such stretches. But to count as hyperbolic it has to be larger in size than ε₂ in both, and no such range is 0.05 eV wide. Within that stretch it comes nearest at 1.40 eV, where ε is 10 + 17i across c and −15 + 8.5i along c."]}, "run_times": {"this_property": ["r²SCAN single point with independent-particle optics (5 atoms, 864 k-points, 41 empty bands, k·p interpolation between the k-points): 4.7 min on 4 vCPUs (AMD EPYC)."]}}